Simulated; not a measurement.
{"formula": "Mn2Al3", "space_group": "I4/mmm", "property": "plasma frequency and Fermi velocity", "method": {"name": "r²SCAN", "program": "The DFT code and BoltzTraP2 26.3.1", "known_error": "In our tests on 28 metals, its plasma frequencies missed the measured ones by 13% in the median and were mostly too high, most of all in the magnets Fe and FeSn, at 1.7 and 2.6 times the measured."}, "notes": ["BoltzTraP2 interpolated the bands from 918 irreducible k-points. The sums over the Fermi surface are at 300 K, without spin–orbit coupling. The plasma frequency is Drude's, unscreened. All electrons are taken to have one mean free path λ, which isn't calculated. Correlations that make electrons heavier are left out.", "These are the figures of the magnetic order that is given, and can change much with that order.", "The remaining notes are on the crystal's structure and ground state.", "r²SCAN can give a metal moments that are too large, or that the real one lacks, and can choose the wrong order.", "r²SCAN's large moments on Mn made several metals' volumes over 5% too large in our tests."], "caution": "The crystal's structure or ground state is in some doubt; see the notes after the results.", "values": {"plasma_frequency_eV": 3.96, "rms_fermi_velocity_1e5_m_per_s": 4.96, "resistivity_times_mean_free_path_1e-16_ohm_m2": 16.9, "lowest_plasma_frequency_eV": 2.52, "highest_plasma_frequency_eV": 4.5, "resistivity_times_mean_free_path_along_best_axis_1e-16_ohm_m2": 13.4, "resistivity_times_mean_free_path_along_worst_axis_1e-16_ohm_m2": 35.7}, "structure": {"cell": {"a": 2.774, "c": 18.455}, "sites": [["Mn", "4e", 0, 0, 0.4026], ["Al", "2a", 0, 0, 0], ["Al", "4e", 0, 0, 0.1927]], "relaxed_in": "r²SCAN", "starting_structure": "a calculated one from the Alexandria database"}, "ground_state": {"method": "r²SCAN", "program": "dft", "energy_above_hull_meV_per_atom": 35, "magnetic_order": "antiferromagnetic"}, "notes_on_the_results": {"notes": ["The plasma frequency is 4.50 eV in the ab plane and 2.52 along c, with a root mean square of 3.96. On their own k-mesh, these sums have 0.35 states per eV and atom at the Fermi level.", "The resistivity times λ is 13.4 × 10⁻¹⁶ Ω m² in the ab plane and 35.7 along c, with a harmonic mean of 16.9.", "The remaining notes are on the crystal's structure and ground state.", "The crystal's relaxation moved far from the starting structure."]}, "run_times": {"this_property": ["r²SCAN single point with band energies, 8 runs (10 atoms, 676 k-points, spin-polarised): from 9 s (bands at 77 k-points) to 19 s (bands at 459 k-points) on 16 vCPUs (AMD EPYC), summing to 1.9 min.", "BoltzTraP2, band interpolation and Boltzmann transport, 4 runs (10 atoms, 16 bands): from 12 s (165 irreducible k-points) to 23 s (918 irreducible k-points) on 4 vCPUs (AMD EPYC), summing to 64 s.", "Together these used 35 vCPU-minutes."]}}